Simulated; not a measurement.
{"series": "On ScF₃(100) at its fivefold site, one Sc atom takes one OCH₃ after another", "what_changes": "their number", "about": "These values are gathered from the members' own records, and the series may have further members that aren't given here. A pair of members is compared in the methods that have both. The methods disagree on it if two put it in opposite orders, each by more than any stated margin, and it's otherwise too close to tell if one is within that margin. Signs are counted likewise. A percentage is null where the mean size is within the margin. Agreement between methods doesn't show that they're right.", "quantities": [{"quantity": "the energy to take up the last ligand from its acid, in eV", "methods_and_checks": ["A model of a step in thermal atomic layer etching. Materials and reagents are varied systematically, so this pair needn't be a known or workable etch. Each value is the energy of its equation's right side less the left, so a large positive one is a very unfavourable step. What isn't in square brackets is a gas. Each gas is the one written molecule, though some would condense or form dimers, as those of Al and Ga do strongly. Plane-wave PAW DFT, with no zero-point terms. Learned potentials proposed the structures, r²SCAN+rVV10 converged them, and any other method is a single point on those. RPBE has no dispersion term, so can put a state that dispersion binds, as it does a large adsorbed molecule, far too high. This sort missed our check against the temperatures at which chlorosilanes and TiCl₄ begin to etch fluoride powders, which tests only an order. Over 17 cases, the energy of an atom's whole removal from one flat face in r²SCAN+rVV10 put 28 of 38 like pairs (74%) in the measured order, where the mark was 75% and chance gives 50%. Those cases rest on seven slabs, and no other ligand or sort of surface was tested. With two or more ligands on the atom, one search alone can miss a far lower form. "], "members": [{"member": "1", "note": "[surface] + CH₃OH → [Sc with 1 OCH₃] + HF. Its own record lists a doubt.", "r²SCAN+rVV10": 0.32, "HSE06-D3(BJ)": 0.41, "rev-vdW-DF2": 0.34, "RPBE": 0.67, "ωB97M-V": 0.27}, {"member": "2", "note": "[Sc with 1 OCH₃] + CH₃OH → [Sc with 2 OCH₃] + HF. Its own record lists a doubt.", "r²SCAN+rVV10": 0.54, "HSE06-D3(BJ)": 0.57, "rev-vdW-DF2": 0.54, "RPBE": 0.92, "ωB97M-V": 0.56}, {"member": "3", "note": "[Sc with 2 OCH₃] + CH₃OH → [Sc with 3 OCH₃] + HF. By a learned potential, the surface with 3 OCH₃ on its Sc atom and 3 F fewer is metastable by about 0.4 eV. Its own record lists a doubt.", "r²SCAN+rVV10": 0.77, "HSE06-D3(BJ)": 0.92, "rev-vdW-DF2": 0.83, "RPBE": 1.37, "ωB97M-V": 0.75}], "agreement": {"margin": 0.03, "all methods but RPBE": {"on_each_member's_sign": {"agree": 3, "disagree": 0}, "on_each_pair's_order": {"agree": 3, "disagree": 0}}, "all methods": {"on_each_member's_sign": {"agree": 3, "disagree": 0}, "on_each_pair's_order": {"agree": 3, "disagree": 0}}, "HSE06-D3(BJ) against r²SCAN+rVV10": {"on_each_member's_sign": {"agree": 3, "disagree": 0}, "on_each_pair's_order": {"agree": 3, "disagree": 0}, "mean_difference": 0.09, "mean_absolute_difference_as_percent_of_the_mean_size": 16.6, "mean_absolute_difference_in_changes_between_members_as_percent_of_their_mean_size": 26.7}, "rev-vdW-DF2 against r²SCAN+rVV10": {"on_each_member's_sign": {"agree": 3, "disagree": 0}, "on_each_pair's_order": {"agree": 3, "disagree": 0}, "mean_difference": 0.0267, "mean_absolute_difference_as_percent_of_the_mean_size": 4.9, "mean_absolute_difference_in_changes_between_members_as_percent_of_their_mean_size": 13.3}, "ωB97M-V against r²SCAN+rVV10": {"on_each_member's_sign": {"agree": 3, "disagree": 0}, "on_each_pair's_order": {"agree": 3, "disagree": 0}, "mean_difference": -0.0167, "mean_absolute_difference_as_percent_of_the_mean_size": 5.5, "mean_absolute_difference_in_changes_between_members_as_percent_of_their_mean_size": 15.6}, "RPBE against r²SCAN+rVV10": {"on_each_member's_sign": {"agree": 3, "disagree": 0}, "on_each_pair's_order": {"agree": 3, "disagree": 0}, "mean_difference": 0.443, "mean_absolute_difference_as_percent_of_the_mean_size": 81.6, "mean_absolute_difference_in_changes_between_members_as_percent_of_their_mean_size": 55.6}}}, {"quantity": "the energy for the atom to leave with its ligands, in eV", "methods_and_checks": ["A model of a step in thermal atomic layer etching. Materials and reagents are varied systematically, so this pair needn't be a known or workable etch. Each value is the energy of its equation's right side less the left, so a large positive one is a very unfavourable step. What isn't in square brackets is a gas. Each gas is the one written molecule, though some would condense or form dimers, as those of Al and Ga do strongly. Plane-wave PAW DFT, with no zero-point terms. Learned potentials proposed the structures, r²SCAN+rVV10 converged them, and any other method is a single point on those. RPBE has no dispersion term, so can put a state that dispersion binds, as it does a large adsorbed molecule, far too high. This sort missed our check against the temperatures at which chlorosilanes and TiCl₄ begin to etch fluoride powders, which tests only an order. Over 17 cases, the energy of an atom's whole removal from one flat face in r²SCAN+rVV10 put 28 of 38 like pairs (74%) in the measured order, where the mark was 75% and chance gives 50%. Those cases rest on seven slabs, and no other ligand or sort of surface was tested. With two or more ligands on the atom, one search alone can miss a far lower form. "], "members": [{"member": "1", "note": "[Sc with 1 OCH₃] → [vacancy] + ScF₂(OCH₃). In r²SCAN+rVV10 the vacancy can heal by 0.5 eV. Its own record lists a doubt.", "r²SCAN+rVV10": 5.22, "HSE06-D3(BJ)": 5.58, "rev-vdW-DF2": 4.91, "RPBE": 4.42, "ωB97M-V": 5.3}, {"member": "2", "note": "[Sc with 2 OCH₃] → [vacancy] + ScF(OCH₃)₂. In r²SCAN+rVV10 the vacancy can heal by 0.5 eV. Its own record lists a doubt.", "r²SCAN+rVV10": 5.22, "HSE06-D3(BJ)": 5.52, "rev-vdW-DF2": 4.88, "RPBE": 4.08, "ωB97M-V": 5.27}, {"member": "3", "note": "[Sc with 3 OCH₃] → [vacancy] + Sc(OCH₃)₃. By a learned potential, the surface with 3 OCH₃ on its Sc atom and 3 F fewer is metastable by about 0.4 eV. In r²SCAN+rVV10 the vacancy can heal by 0.5 eV. Its own record lists a doubt.", "r²SCAN+rVV10": 5.03, "HSE06-D3(BJ)": 5.15, "rev-vdW-DF2": 4.61, "RPBE": 3.33, "ωB97M-V": 5.11}], "agreement": {"margin": 0.03, "all methods but RPBE": {"on_each_member's_sign": {"agree": 3, "disagree": 0}, "on_each_pair's_order": {"agree": 2, "disagree": 0, "too_close_to_tell": 1}}, "all methods": {"on_each_member's_sign": {"agree": 3, "disagree": 0}, "on_each_pair's_order": {"agree": 2, "disagree": 0, "too_close_to_tell": 1}}, "HSE06-D3(BJ) against r²SCAN+rVV10": {"on_each_member's_sign": {"agree": 3, "disagree": 0}, "on_each_pair's_order": {"agree": 2, "disagree": 0, "too_close_to_tell": 1}, "mean_difference": 0.26, "mean_absolute_difference_as_percent_of_the_mean_size": 5.0, "mean_absolute_difference_in_changes_between_members_as_percent_of_their_mean_size": 126.3}, "rev-vdW-DF2 against r²SCAN+rVV10": {"on_each_member's_sign": {"agree": 3, "disagree": 0}, "on_each_pair's_order": {"agree": 2, "disagree": 0, "too_close_to_tell": 1}, "mean_difference": -0.357, "mean_absolute_difference_as_percent_of_the_mean_size": 6.9, "mean_absolute_difference_in_changes_between_members_as_percent_of_their_mean_size": 57.9}, "ωB97M-V against r²SCAN+rVV10": {"on_each_member's_sign": {"agree": 3, "disagree": 0}, "on_each_pair's_order": {"agree": 2, "disagree": 0, "too_close_to_tell": 1}, "mean_difference": 0.07, "mean_absolute_difference_as_percent_of_the_mean_size": 1.4, "mean_absolute_difference_in_changes_between_members_as_percent_of_their_mean_size": 15.8}, "RPBE against r²SCAN+rVV10": {"on_each_member's_sign": {"agree": 3, "disagree": 0}, "on_each_pair's_order": {"agree": 2, "disagree": 0, "too_close_to_tell": 1}, "mean_difference": -1.21, "mean_absolute_difference_as_percent_of_the_mean_size": 23.5, "mean_absolute_difference_in_changes_between_members_as_percent_of_their_mean_size": 473.7}}}, {"quantity": "the energy of the whole removal from this site, in eV", "methods_and_checks": ["A model of a step in thermal atomic layer etching. Materials and reagents are varied systematically, so this pair needn't be a known or workable etch. Each value is the energy of its equation's right side less the left, so a large positive one is a very unfavourable step. What isn't in square brackets is a gas. Each gas is the one written molecule, though some would condense or form dimers, as those of Al and Ga do strongly. Plane-wave PAW DFT, with no zero-point terms. Learned potentials proposed the structures, r²SCAN+rVV10 converged them, and any other method is a single point on those. RPBE has no dispersion term, so can put a state that dispersion binds, as it does a large adsorbed molecule, far too high. This sort missed our check against the temperatures at which chlorosilanes and TiCl₄ begin to etch fluoride powders, which tests only an order. Over 17 cases, the energy of an atom's whole removal from one flat face in r²SCAN+rVV10 put 28 of 38 like pairs (74%) in the measured order, where the mark was 75% and chance gives 50%. Those cases rest on seven slabs, and no other ligand or sort of surface was tested. With two or more ligands on the atom, one search alone can miss a far lower form. "], "members": [{"member": "1", "note": "[surface] + CH₃OH → [vacancy] + ScF₂(OCH₃) + HF. In r²SCAN+rVV10 the vacancy can heal by 0.5 eV. Its own record lists a doubt.", "r²SCAN+rVV10": 5.54, "HSE06-D3(BJ)": 5.99, "rev-vdW-DF2": 5.24, "RPBE": 5.09, "ωB97M-V": 5.57}, {"member": "2", "note": "[surface] + 2 CH₃OH → [vacancy] + ScF(OCH₃)₂ + 2 HF. In r²SCAN+rVV10 the vacancy can heal by 0.5 eV. Its own record lists a doubt.", "r²SCAN+rVV10": 6.08, "HSE06-D3(BJ)": 6.49, "rev-vdW-DF2": 5.76, "RPBE": 5.67, "ωB97M-V": 6.1}, {"member": "3", "note": "[surface] + 3 CH₃OH → [vacancy] + Sc(OCH₃)₃ + 3 HF. In r²SCAN+rVV10 the vacancy can heal by 0.5 eV. Its own record lists a doubt.", "r²SCAN+rVV10": 6.66, "HSE06-D3(BJ)": 7.04, "rev-vdW-DF2": 6.32, "RPBE": 6.29, "ωB97M-V": 6.68}], "agreement": {"margin": 0.03, "all methods but RPBE": {"on_each_member's_sign": {"agree": 3, "disagree": 0}, "on_each_pair's_order": {"agree": 3, "disagree": 0}}, "all methods": {"on_each_member's_sign": {"agree": 3, "disagree": 0}, "on_each_pair's_order": {"agree": 3, "disagree": 0}}, "HSE06-D3(BJ) against r²SCAN+rVV10": {"on_each_member's_sign": {"agree": 3, "disagree": 0}, "on_each_pair's_order": {"agree": 3, "disagree": 0}, "mean_difference": 0.413, "mean_absolute_difference_as_percent_of_the_mean_size": 6.8, "mean_absolute_difference_in_changes_between_members_as_percent_of_their_mean_size": 6.3}, "rev-vdW-DF2 against r²SCAN+rVV10": {"on_each_member's_sign": {"agree": 3, "disagree": 0}, "on_each_pair's_order": {"agree": 3, "disagree": 0}, "mean_difference": -0.32, "mean_absolute_difference_as_percent_of_the_mean_size": 5.3, "mean_absolute_difference_in_changes_between_members_as_percent_of_their_mean_size": 3.6}, "ωB97M-V against r²SCAN+rVV10": {"on_each_member's_sign": {"agree": 3, "disagree": 0}, "on_each_pair's_order": {"agree": 3, "disagree": 0}, "mean_difference": 0.0233, "mean_absolute_difference_as_percent_of_the_mean_size": 0.4, "mean_absolute_difference_in_changes_between_members_as_percent_of_their_mean_size": 0.9}, "RPBE against r²SCAN+rVV10": {"on_each_member's_sign": {"agree": 3, "disagree": 0}, "on_each_pair's_order": {"agree": 3, "disagree": 0}, "mean_difference": -0.41, "mean_absolute_difference_as_percent_of_the_mean_size": 6.7, "mean_absolute_difference_in_changes_between_members_as_percent_of_their_mean_size": 7.1}}}, {"quantity": "the energy of the whole removal from the bulk crystal, in eV", "methods_and_checks": ["A model of a step in thermal atomic layer etching. Materials and reagents are varied systematically, so this pair needn't be a known or workable etch. Each value is the energy of its equation's right side less the left, so a large positive one is a very unfavourable step. What isn't in square brackets is a gas. Each gas is the one written molecule, though some would condense or form dimers, as those of Al and Ga do strongly. Plane-wave PAW DFT, with no zero-point terms. Learned potentials proposed the structures, r²SCAN+rVV10 converged them, and any other method is a single point on those. RPBE has no dispersion term, so can put a state that dispersion binds, as it does a large adsorbed molecule, far too high. This sort missed our check against the temperatures at which chlorosilanes and TiCl₄ begin to etch fluoride powders, which tests only an order. Over 17 cases, the energy of an atom's whole removal from one flat face in r²SCAN+rVV10 put 28 of 38 like pairs (74%) in the measured order, where the mark was 75% and chance gives 50%. Those cases rest on seven slabs, and no other ligand or sort of surface was tested. With two or more ligands on the atom, one search alone can miss a far lower form. "], "members": [{"member": "1", "note": "[Sc's share of the crystal] + CH₃OH → ScF₂(OCH₃) + HF. Its own record lists a doubt.", "r²SCAN+rVV10": 4.26, "HSE06-D3(BJ)": 4.16, "rev-vdW-DF2": 3.73, "RPBE": 3.0, "ωB97M-V": 4.27}, {"member": "2", "note": "[Sc's share of the crystal] + 2 CH₃OH → ScF(OCH₃)₂ + 2 HF. Its own record lists a doubt.", "r²SCAN+rVV10": 4.8, "HSE06-D3(BJ)": 4.66, "rev-vdW-DF2": 4.25, "RPBE": 3.58, "ωB97M-V": 4.8}, {"member": "3", "note": "[Sc's share of the crystal] + 3 CH₃OH → Sc(OCH₃)₃ + 3 HF. Its own record lists a doubt.", "r²SCAN+rVV10": 5.38, "HSE06-D3(BJ)": 5.21, "rev-vdW-DF2": 4.81, "RPBE": 4.2, "ωB97M-V": 5.38}], "agreement": {"margin": 0.03, "all methods but RPBE": {"on_each_member's_sign": {"agree": 3, "disagree": 0}, "on_each_pair's_order": {"agree": 3, "disagree": 0}}, "all methods": {"on_each_member's_sign": {"agree": 3, "disagree": 0}, "on_each_pair's_order": {"agree": 3, "disagree": 0}}, "HSE06-D3(BJ) against r²SCAN+rVV10": {"on_each_member's_sign": {"agree": 3, "disagree": 0}, "on_each_pair's_order": {"agree": 3, "disagree": 0}, "mean_difference": -0.137, "mean_absolute_difference_as_percent_of_the_mean_size": 2.8, "mean_absolute_difference_in_changes_between_members_as_percent_of_their_mean_size": 6.3}, "rev-vdW-DF2 against r²SCAN+rVV10": {"on_each_member's_sign": {"agree": 3, "disagree": 0}, "on_each_pair's_order": {"agree": 3, "disagree": 0}, "mean_difference": -0.55, "mean_absolute_difference_as_percent_of_the_mean_size": 11.4, "mean_absolute_difference_in_changes_between_members_as_percent_of_their_mean_size": 3.6}, "ωB97M-V against r²SCAN+rVV10": {"on_each_member's_sign": {"agree": 3, "disagree": 0}, "on_each_pair's_order": {"agree": 3, "disagree": 0}, "mean_difference": 0.00333, "mean_absolute_difference_as_percent_of_the_mean_size": 0.1, "mean_absolute_difference_in_changes_between_members_as_percent_of_their_mean_size": 0.9}, "RPBE against r²SCAN+rVV10": {"on_each_member's_sign": {"agree": 3, "disagree": 0}, "on_each_pair's_order": {"agree": 3, "disagree": 0}, "mean_difference": -1.22, "mean_absolute_difference_as_percent_of_the_mean_size": 25.3, "mean_absolute_difference_in_changes_between_members_as_percent_of_their_mean_size": 7.1}}}, {"quantity": "the energy to take up the last ligand from another reagent, in eV", "methods_and_checks": ["A model of a step in thermal atomic layer etching. Materials and reagents are varied systematically, so this pair needn't be a known or workable etch. Each value is the energy of its equation's right side less the left, so a large positive one is a very unfavourable step. What isn't in square brackets is a gas. Each gas is the one written molecule, though some would condense or form dimers, as those of Al and Ga do strongly. Plane-wave PAW DFT, with no zero-point terms. Learned potentials proposed the structures, r²SCAN+rVV10 converged them, and any other method is a single point on those. RPBE has no dispersion term, so can put a state that dispersion binds, as it does a large adsorbed molecule, far too high. This sort missed our check against the temperatures at which chlorosilanes and TiCl₄ begin to etch fluoride powders, which tests only an order. Over 17 cases, the energy of an atom's whole removal from one flat face in r²SCAN+rVV10 put 28 of 38 like pairs (74%) in the measured order, where the mark was 75% and chance gives 50%. Those cases rest on seven slabs, and no other ligand or sort of surface was tested. With two or more ligands on the atom, one search alone can miss a far lower form. "], "members": [{"member": "1", "note": "[surface] + Si(CH₃)₃(OCH₃) → [Sc with 1 OCH₃] + SiF(CH₃)₃. Its own record lists a doubt.", "r²SCAN+rVV10": -0.23, "HSE06-D3(BJ)": -0.1, "rev-vdW-DF2": -0.16, "RPBE": 0.05, "ωB97M-V": -0.25}, {"member": "2", "note": "[Sc with 1 OCH₃] + Si(CH₃)₃(OCH₃) → [Sc with 2 OCH₃] + SiF(CH₃)₃. Its own record lists a doubt.", "r²SCAN+rVV10": -0.01, "HSE06-D3(BJ)": 0.06, "rev-vdW-DF2": 0.04, "RPBE": 0.31, "ωB97M-V": 0.05}, {"member": "3", "note": "[Sc with 2 OCH₃] + Si(CH₃)₃(OCH₃) → [Sc with 3 OCH₃] + SiF(CH₃)₃. By a learned potential, the surface with 3 OCH₃ on its Sc atom and 3 F fewer is metastable by about 0.4 eV. Its own record lists a doubt.", "r²SCAN+rVV10": 0.23, "HSE06-D3(BJ)": 0.41, "rev-vdW-DF2": 0.33, "RPBE": 0.76, "ωB97M-V": 0.23}], "agreement": {"margin": 0.03, "all methods but RPBE": {"on_each_member's_sign": {"agree": 2, "disagree": 0, "too_close_to_tell": 1}, "on_each_pair's_order": {"agree": 3, "disagree": 0}}, "all methods": {"on_each_member's_sign": {"agree": 1, "disagree": 1, "too_close_to_tell": 1}, "on_each_pair's_order": {"agree": 3, "disagree": 0}}, "HSE06-D3(BJ) against r²SCAN+rVV10": {"on_each_member's_sign": {"agree": 2, "disagree": 0, "too_close_to_tell": 1}, "on_each_pair's_order": {"agree": 3, "disagree": 0}, "mean_difference": 0.127, "mean_absolute_difference_as_percent_of_the_mean_size": 80.9, "mean_absolute_difference_in_changes_between_members_as_percent_of_their_mean_size": 23.9}, "rev-vdW-DF2 against r²SCAN+rVV10": {"on_each_member's_sign": {"agree": 2, "disagree": 0, "too_close_to_tell": 1}, "on_each_pair's_order": {"agree": 3, "disagree": 0}, "mean_difference": 0.0733, "mean_absolute_difference_as_percent_of_the_mean_size": 46.8, "mean_absolute_difference_in_changes_between_members_as_percent_of_their_mean_size": 10.9}, "ωB97M-V against r²SCAN+rVV10": {"on_each_member's_sign": {"agree": 2, "disagree": 0, "too_close_to_tell": 1}, "on_each_pair's_order": {"agree": 3, "disagree": 0}, "mean_difference": 0.0133, "mean_absolute_difference_as_percent_of_the_mean_size": 17.0, "mean_absolute_difference_in_changes_between_members_as_percent_of_their_mean_size": 17.4}, "RPBE against r²SCAN+rVV10": {"on_each_member's_sign": {"agree": 1, "disagree": 1, "too_close_to_tell": 1}, "on_each_pair's_order": {"agree": 3, "disagree": 0}, "mean_difference": 0.377, "mean_absolute_difference_as_percent_of_the_mean_size": 240.4, "mean_absolute_difference_in_changes_between_members_as_percent_of_their_mean_size": 54.3}}}, {"quantity": "the energy of the whole removal from this site by that reagent, in eV", "methods_and_checks": ["A model of a step in thermal atomic layer etching. Materials and reagents are varied systematically, so this pair needn't be a known or workable etch. Each value is the energy of its equation's right side less the left, so a large positive one is a very unfavourable step. What isn't in square brackets is a gas. Each gas is the one written molecule, though some would condense or form dimers, as those of Al and Ga do strongly. Plane-wave PAW DFT, with no zero-point terms. Learned potentials proposed the structures, r²SCAN+rVV10 converged them, and any other method is a single point on those. RPBE has no dispersion term, so can put a state that dispersion binds, as it does a large adsorbed molecule, far too high. This sort missed our check against the temperatures at which chlorosilanes and TiCl₄ begin to etch fluoride powders, which tests only an order. Over 17 cases, the energy of an atom's whole removal from one flat face in r²SCAN+rVV10 put 28 of 38 like pairs (74%) in the measured order, where the mark was 75% and chance gives 50%. Those cases rest on seven slabs, and no other ligand or sort of surface was tested. With two or more ligands on the atom, one search alone can miss a far lower form. "], "members": [{"member": "1", "note": "[surface] + Si(CH₃)₃(OCH₃) → [vacancy] + ScF₂(OCH₃) + SiF(CH₃)₃. In r²SCAN+rVV10 the vacancy can heal by 0.5 eV. Its own record lists a doubt.", "r²SCAN+rVV10": 4.99, "HSE06-D3(BJ)": 5.48, "rev-vdW-DF2": 4.74, "RPBE": 4.48, "ωB97M-V": 5.05}, {"member": "2", "note": "[surface] + 2 Si(CH₃)₃(OCH₃) → [vacancy] + ScF(OCH₃)₂ + 2 SiF(CH₃)₃. In r²SCAN+rVV10 the vacancy can heal by 0.5 eV. Its own record lists a doubt.", "r²SCAN+rVV10": 4.98, "HSE06-D3(BJ)": 5.48, "rev-vdW-DF2": 4.75, "RPBE": 4.44, "ωB97M-V": 5.07}, {"member": "3", "note": "[surface] + 3 Si(CH₃)₃(OCH₃) → [vacancy] + Sc(OCH₃)₃ + 3 SiF(CH₃)₃. In r²SCAN+rVV10 the vacancy can heal by 0.5 eV. Its own record lists a doubt.", "r²SCAN+rVV10": 5.02, "HSE06-D3(BJ)": 5.52, "rev-vdW-DF2": 4.81, "RPBE": 4.44, "ωB97M-V": 5.13}], "agreement": {"margin": 0.03, "all methods but RPBE": {"on_each_member's_sign": {"agree": 3, "disagree": 0}, "on_each_pair's_order": {"agree": 1, "disagree": 0, "too_close_to_tell": 2}}, "all methods": {"on_each_member's_sign": {"agree": 3, "disagree": 0}, "on_each_pair's_order": {"agree": 0, "disagree": 1, "too_close_to_tell": 2}}, "HSE06-D3(BJ) against r²SCAN+rVV10": {"on_each_member's_sign": {"agree": 3, "disagree": 0}, "on_each_pair's_order": {"agree": 1, "disagree": 0, "too_close_to_tell": 2}, "mean_difference": 0.497, "mean_absolute_difference_as_percent_of_the_mean_size": 9.9, "mean_absolute_difference_in_changes_between_members_as_percent_of_their_mean_size": null}, "rev-vdW-DF2 against r²SCAN+rVV10": {"on_each_member's_sign": {"agree": 3, "disagree": 0}, "on_each_pair's_order": {"agree": 1, "disagree": 0, "too_close_to_tell": 2}, "mean_difference": -0.23, "mean_absolute_difference_as_percent_of_the_mean_size": 4.6, "mean_absolute_difference_in_changes_between_members_as_percent_of_their_mean_size": null}, "ωB97M-V against r²SCAN+rVV10": {"on_each_member's_sign": {"agree": 3, "disagree": 0}, "on_each_pair's_order": {"agree": 1, "disagree": 0, "too_close_to_tell": 2}, "mean_difference": 0.0867, "mean_absolute_difference_as_percent_of_the_mean_size": 1.7, "mean_absolute_difference_in_changes_between_members_as_percent_of_their_mean_size": null}, "RPBE against r²SCAN+rVV10": {"on_each_member's_sign": {"agree": 3, "disagree": 0}, "on_each_pair's_order": {"agree": 0, "disagree": 0, "too_close_to_tell": 3}, "mean_difference": -0.543, "mean_absolute_difference_as_percent_of_the_mean_size": 10.9, "mean_absolute_difference_in_changes_between_members_as_percent_of_their_mean_size": null}}}]}